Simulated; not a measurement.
{"formula": "CsRb4NaBi2", "space_group": "P-6m2", "property": "electric field gradients and quadrupole couplings", "method": {"name": "r²SCAN+rVV10", "program": "dft", "known_error": "In our tests on 74 crystals, 83 quadrupole couplings of various elements lay typically 10% from the measured ones, and within 25% four times in five, though small ones can be far off."}, "notes": ["The gradients are for atoms at rest. Vzz is the tensor's principal value of largest size. A coupling is the size of eQVzz/h, for the isotope's tabulated quadrupole moment Q (Stone, IAEA, INDC(NDS)-0833, 2021, and for Bi arXiv:2503.19488). A site's number counts its element's sites in the structure's order. The gradients are calculated with harder PAW data than usual, which can change the gradients at elements other than Bi by about a tenth.", "Spin–orbit coupling is left out, which can move the gradients at and beside Bi. In our tests it moved some heavy elements' by next to nothing, and Bi's in Bi₂Se₃ by over half."], "values": {"sites": {"Cs": {"Vzz_1e21_V_per_m2": 16.4, "asymmetry": 0.0, "isotope": "133Cs", "quadrupole_coupling_size_MHz": 1.36, "highest_NQR_line_MHz": 0.291}, "Rb1": {"Vzz_1e21_V_per_m2": -1.6, "asymmetry": 0.0, "isotope": "87Rb", "quadrupole_coupling_size_MHz": 5.15, "highest_NQR_line_MHz": 2.58}, "Rb2": {"Vzz_1e21_V_per_m2": -2.29, "asymmetry": 0.0, "isotope": "87Rb", "quadrupole_coupling_size_MHz": 7.38, "highest_NQR_line_MHz": 3.69}, "Na": {"Vzz_1e21_V_per_m2": 1.18, "asymmetry": 0.0, "isotope": "23Na", "quadrupole_coupling_size_MHz": 2.97, "highest_NQR_line_MHz": 1.49}, "Bi1": {"Vzz_1e21_V_per_m2": 23.1, "asymmetry": 0.0, "Vzz_axis": "along c (towards a neighbouring Rb)", "isotope": "209Bi", "quadrupole_coupling_size_MHz": 236, "highest_NQR_line_MHz": 39.3}, "Bi2": {"Vzz_1e21_V_per_m2": -21.9, "asymmetry": 0.0, "Vzz_axis": "along c (towards a neighbouring Rb)", "isotope": "209Bi", "quadrupole_coupling_size_MHz": 224, "highest_NQR_line_MHz": 37.3}}}, "structure": {"cell": {"a": 6.28, "c": 11.317}, "sites": [["Cs", "1a", 0, 0, 0], ["Rb", "2h", "1/3", "2/3", 0.335], ["Rb", "2i", "2/3", "1/3", 0.1651], ["Na", "1b", 0, 0, 0.5], ["Bi", "1c", "1/3", "2/3", 0], ["Bi", "1f", "2/3", "1/3", 0.5]], "relaxed_in": "r²SCAN+rVV10", "starting_structure": "a calculated one from the Open Quantum Materials Database"}, "ground_state": {"method": "r²SCAN+rVV10", "program": "dft", "energy_above_hull_meV_per_atom": 68, "magnetic_order": "none"}, "notes_on_the_results": {"notes": ["By Löwdin's projections, Bi1's p orbital along the axis of Vzz holds 1.45 electrons, and the two across it 1.44 each on average; Bi2's p orbital along the axis of Vzz holds 1.57 electrons, and the two across it 1.51 each on average. These counts move charge from anions to cations, so they compare only between sites with like neighbours, and to about 0.03 electron. In our tests an imbalance of under 0.2 electron followed the gradient poorly.", "At Cs, Rb1, Rb2 and Na, a coarser mesh of k-points may change the gradient by up to a quarter, or by 0.04 × 10²¹ V/m² where it is small.", "The remaining notes are on the crystal's structure and ground state.", "Spin–orbit coupling takes the ground state's density of states at the Fermi level from 0.09 to 0.00 per eV per atom."]}, "run_times": {"this_property": ["r²SCAN+rVV10 single point with electric field gradients, 2 runs (8 atoms, 800 eV cutoff): 76 s (600 k-points) and 2.9 min (1,352 k-points) on 16 vCPUs (Intel Xeon).", "r²SCAN+rVV10 single point (8 atoms, 320 k-points): 55 s on 4 vCPUs (Intel Xeon).", "Together these used 70 vCPU-minutes."]}}